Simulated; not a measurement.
{"formula": "C19H12BrN3O2", "space_group": "P-1", "property": "relaxed structure and formation energy", "method": {"name": "r²SCAN+rVV10", "program": "dft", "known_error": "On molecular and organic crystals with hydrogen in our tests, none with a Hubbard U, it put 14 formation energies 0.1 eV per atom below their measured enthalpies, and made volumes 5% too small, on average. Its competing phases and elements may have used any of our builds. Put on one zero, their energies agreed within 0.13 meV per atom in nine of ten, but about one magnetic run in fifty ended in another state."}, "notes": ["The hull is built from a list of measured and predicted phases of these elements, in the same method. Most of those were relaxed by a learned potential and then loosely by DFT, which in a few left the potential's cell as it was.", "The formation energy leaves out zero-point energy, which matters with so much hydrogen.", "The cohesive energy is relative to free atoms, and not to free molecules.", "An organic compound can lie far above the hull and still keep, since its bonds change only over high barriers.", "The groups are judged by their atoms' distances, and leave out bonds to metals.", "A label such as C1 counts that element's sites, in the structure's order.", "The formation energy is relative to graphite, H₂ molecules, O₂ molecules, N₂ molecules and solid Br₂.", "Our list of phases has no other structure of this formula, so none was compared."], "caution": "Some of these results are doubtful; see the notes after them.", "values": {"formation_energy_eV_per_atom": 0.01, "energy_above_hull_meV_per_atom": 343, "cohesive_energy_eV_per_atom": 5.29, "band_gap_eV": 1.51, "gap_is_direct": true, "least_direct_gap_eV": 1.51, "density_g_per_cm3": 1.64, "volume_Å3_per_atom": 10.76, "magnetic_order": "none", "covalent_groups_of_non_metals_per_formula_unit": {"C19H12BrN3O2": 1}, "dimensions_of_bonding": 0, "is_polar": false, "nearest_neighbours_Å": {"C–H": 1.08, "O–N": 1.23, "C–N": 1.32, "C–C": 1.38, "C–Br": 1.9}, "neighbours": {"C1, C2, C3, C4, C5, C6, C11, C13, C15, C16, C18 and C19": "1 H at 1.08 to 1.09 Å and 2 C at 1.38 to 1.40 Å (C–C–C 116 to 122°)", "C7, C8, C9 and C10": "2 C at 1.39 to 1.41 Å and 1 N at 1.37 to 1.46 Å", "C12": "2 N at 1.32 and 1.39 Å and 1 C at 1.46 Å", "C14": "3 C (2 at 1.40 and 1 at 1.46 Å)", "C17": "2 C at 1.39 Å (122° apart) and 1 Br at 1.90 Å", "H1, H2, H3, H4, H5, H6, H7, H8, H9, H10, H11 and H12": "1 C at 1.08 to 1.09 Å", "O1 and O2": "1 N at 1.23 Å", "N1": "2 O at 1.23 Å (123° apart) and 1 C at 1.46 Å", "N2": "2 C at 1.32 and 1.37 Å (106° apart)", "N3": "3 C (2 at 1.39 and 1 at 1.41 Å)", "Br": "1 C at 1.90 Å"}, "lowest_mixture_of_other_formulas": [{"formula": "C", "share_of_atoms": 0.5}, {"formula": "NH3·H2O", "space_group": "Pbca", "share_of_atoms": 0.189, "formation_energy_eV_per_atom": -0.675}, {"formula": "NH4Br", "space_group": "P-43m", "share_of_atoms": 0.162, "formation_energy_eV_per_atom": -0.6, "structure_is_from": "the Materials Project"}, {"formula": "NH4CH2O2N", "space_group": "Ibam", "share_of_atoms": 0.149, "formation_energy_eV_per_atom": -0.731, "structure_is_from": "the Materials Project"}], "energy_above_that_mixture_meV_per_atom": 343}, "structure": {"cell": {"a": 7.445, "b": 9.906, "c": 11.883, "alpha": 70.08, "beta": 76.43, "gamma": 91.21}, "sites": [["C", "2i", 0.0729, 0.1364, 0.3269], ["C", "2i", 0.0845, 0.081, 0.2334], ["C", "2i", 0.1466, 0.5128, 0.138], ["C", "2i", 0.1561, 0.529, 0.2493], ["C", "2i", 0.1673, 0.6313, 0.0299], ["C", "2i", 0.1869, 0.6642, 0.2566], ["C", "2i", 0.1976, 0.0992, 0.4004], ["C", "2i", 0.1988, 0.7678, 0.0354], ["C", "2i", 0.2082, 0.7819, 0.1479], ["C", "2i", 0.2216, 0.9911, 0.2144], ["C", "2i", 0.2357, 0.2005, 0.811], ["C", "2i", 0.2398, -0.0033, 0.9968], ["C", "2i", 0.2698, 0.3449, 0.736], ["C", "2i", 0.274, 0.1519, 0.9275], ["C", "2i", 0.3333, 0.0091, 0.3828], ["C", "2i", 0.3456, 0.9551, 0.2887], ["C", "2i", 0.3411, 0.4425, 0.7791], ["C", "2i", 0.351, 0.2528, 0.9666], ["C", "2i", 0.3832, 0.3982, 0.893], ["H", "2i", 0.0139, 0.8955, 0.8235], ["H", "2i", 0.0331, 0.7951, 0.6551], ["H", "2i", 0.123, 0.4052, 0.1363], ["H", "2i", 0.1376, 0.4341, 0.3322], ["H", "2i", 0.1591, 0.6193, 0.9438], ["H", "2i", 0.1908, 0.6759, 0.3433], ["H", "2i", 0.1814, 0.1232, 0.7781], ["H", "2i", 0.2394, 0.3797, 0.6464], ["H", "2i", 0.3916, 0.2194, 0.0529], ["H", "2i", 0.4289, 0.9823, 0.4406], ["H", "2i", 0.4522, 0.8865, 0.2719], ["H", "2i", 0.4445, 0.4756, 0.9228], ["O", "2i", 0.0638, 0.2331, 0.5169], ["O", "2i", 0.2964, 0.1201, 0.5642], ["N", "2i", 0.1851, 0.1548, 0.5004], ["N", "2i", 0.2216, 0.9016, 0.944], ["N", "2i", 0.2323, 0.9301, 0.1219], ["Br", "2i", 0.3866, 0.6415, 0.678]], "relaxed_in": "r²SCAN+rVV10", "before_relaxation": {"source": "a measured one from the Crystallography Open Database", "space_group": "P-1", "cell": {"a": 7.869, "b": 10.044, "c": 11.887, "alpha": 68.53, "beta": 76.68, "gamma": 86.87}, "sites": [["C", "2i", 0.0714, 0.1338, 0.3248], ["C", "2i", 0.0822, 0.0795, 0.232], ["C", "2i", 0.1495, 0.5275, 0.1324], ["C", "2i", 0.1539, 0.5395, 0.2444], ["C", "2i", 0.1727, 0.6444, 0.0244], ["C", "2i", 0.1808, 0.6702, 0.2532], ["C", "2i", 0.1963, 0.0987, 0.3942], ["C", "2i", 0.2008, 0.7781, 0.03], ["C", "2i", 0.2045, 0.788, 0.1432], ["C", "2i", 0.2196, 0.9932, 0.2104], ["C", "2i", 0.237, 0.2124, 0.8047], ["C", "2i", 0.2426, 0.0014, 0.9909], ["C", "2i", 0.2723, 0.3535, 0.7304], ["C", "2i", 0.2778, 0.1552, 0.9212], ["C", "2i", 0.3323, 0.0119, 0.3741], ["C", "2i", 0.3439, 0.959, 0.2811], ["C", "2i", 0.3491, 0.4399, 0.773], ["C", "2i", 0.3578, 0.2459, 0.9603], ["C", "2i", 0.3925, 0.3884, 0.8865], ["H", "2i", 0.0017, 0.8993, 0.8153], ["H", "2i", 0.0188, 0.8069, 0.6599], ["H", "2i", 0.1302, 0.4378, 0.1308], ["H", "2i", 0.1383, 0.4574, 0.3156], ["H", "2i", 0.17, 0.6353, 0.9498], ["H", "2i", 0.1829, 0.6784, 0.3283], ["H", "2i", 0.1845, 0.1533, 0.777], ["H", "2i", 0.245, 0.39, 0.6529], ["H", "2i", 0.3881, 0.21, 0.0368], ["H", "2i", 0.4148, 0.9894, 0.4226], ["H", "2i", 0.435, 0.9005, 0.2658], ["H", "2i", 0.4446, 0.4487, 0.9133], ["O", "2i", 0.065, 0.2308, 0.5113], ["O", "2i", 0.2926, 0.1171, 0.5574], ["N", "2i", 0.1835, 0.1536, 0.4945], ["N", "2i", 0.2257, 0.9113, 0.9369], ["N", "2i", 0.231, 0.9333, 0.1173], ["Br", "2i", 0.3968, 0.6365, 0.6716]]}}, "measured": ["Measured at an unlisted temperature: a = 7.869 Å, b = 10.044 Å, c = 11.887 Å, α = 68.53°, β = 76.68° and γ = 86.87° (Acta Crystallographica C, 2014; COD 2019409). The relaxed volume is 6.4% smaller. In the measured cell, the relaxed fractional coordinates put every atom but H within 0.16 Å of its measured place, and every H within 0.33 Å. A measured place of H is often rough, above all where it was found with X-rays, which hardly see H and put it too near the atom that it is bonded to."], "notes_on_the_results": {"notes": ["DFT reaches this structure both by itself and after a learned potential has taken the relaxation's first steps. No distortion of lower symmetry was looked for, except any that an order of spins or orbitals brings, so the crystal may be unstable against one.", "Its volume ends 6% smaller than in the measured structure from which it began. The calculation leaves out thermal and zero-point expansion.", "The strongest bonds, judged by their lengths, form separate C₁₉H₁₂O₂N₃Br groups, and the shortest contact between those is H–H at 2.06 Å. Between atoms other than H it is C–O at 3.17 Å.", "No moments survive from a start with parallel spins.", "The band gap is direct, at the zone-boundary point k = (0, 0.5, 0). Here k is in the reciprocal axes of the conventional cell.", "In our tests on crystals of molecules, so narrow a gap in r²SCAN+rVV10 was typically 25 to 40% narrower than HSE06's, which may itself be too narrow."]}, "run_times": {"relaxation_and_ground_state": ["The learned potential PET-MAD, first guess at the structure, which DFT may not use (74 atoms): 69 s on 4 vCPUs (AMD EPYC).", "r²SCAN+rVV10 single point, 2 runs (74 atoms, spin-polarised): 27 s (12 k-points) and 30 s (18 k-points) on 16 vCPUs (Intel Xeon).", "r²SCAN+rVV10 relaxation, 5 runs (74 atoms): from 9 s (12 k-points, 2 steps) to 2.7 min (12 k-points, 16 steps) on 16 vCPUs, summing to 4.0 min.", "r²SCAN+rVV10 single point with band energies, 2 runs (74 atoms, 18 k-points): 18 s (bands at 30 k-points) and 27 s (bands at 87 k-points) on 16 vCPUs (AMD EPYC).", "Together these used 96 vCPU-minutes."]}}